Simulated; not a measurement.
{"formula": "Y11Zn4Al9", "space_group": "Cmmm", "property": "orbital make-up of the electronic states", "method": {"name": "r²SCAN, with Löwdin's projections of the states", "program": "our DFT code", "known_error": "In our tests on 61 crystals, our DFT code and VASP agreed within 0.05 eV on a centre and 1 point on a share nine times in ten, but another choice of orbitals often changes a share by 10 to 60% of itself, and typically moves a centre by 0.1 eV, or by 0.3 for an early metal's d and 0.7 for a metal's p."}, "notes": ["Our DFT code projects the states on free atoms' orbitals, made orthogonal by Löwdin's method, and our own script averages over energy, so counts and shares are approximate.", "A shell's centre is the mean energy of the middle 80% of its filled states, over all its element's atoms, and its marks are the means around their 10% and 90% points. Its count includes its share of the bonds, so a formally empty shell has one too.", "In our tests against measurement (in arXiv:1505.05245 and arXiv:2007.11150), r²SCAN put the d states of Zn and Cd 1.6 to 3.2 eV too high.", "Energies are from the Fermi level, and states are counted down to −17 eV. A shell may have gaps between its marks, so its centre is a mean and needn't be a level. Weight in a distant band can pull a mark far out, and the centre too.", "Densities of states are of both spins, and are converged to about 5%, except beside narrow peaks and in dips. Those at the Fermi level are averaged over about 0.1 eV, so beside a steep edge they take in its tail.", "The rest of the states lies in shells that aren't named, such as most elements' outer s, or in no orbital, as between the atoms. Most metals' empty p shells aren't projected on, so their neighbours' counts and shares take in part of that weight.", "The d shell of Y is wide enough to take in part of the neighbours' states, so its weight in the filled states and at the Fermi level can be too high."], "structure": {"cell": {"a": 14.083, "b": 21.197, "c": 3.628}, "sites": [["Y", "2a", 0, 0, 0], ["Y", "4g", 0.3031, 0, 0], ["Y", "4i", 0, 0.1629, 0], ["Y", "4i", 0, 0.3693, 0], ["Y", "8p", 0.2326, 0.176, 0], ["Zn", "8q", 0.1541, 0.3982, 0.5], ["Al", "2c", 0.5, 0, 0.5], ["Al", "8q", 0.1016, 0.2676, 0.5], ["Al", "8q", 0.1472, 0.0702, 0.5]], "relaxed_in": "r²SCAN", "starting_structure": "a calculated one from the Alexandria database"}, "values": {"filled_shells": {"Y 4d": {"electrons_per_atom": 2.3, "centre_eV": -1.93, "lower_mark_eV": -5.1, "upper_mark_eV": -0.3}, "Zn 3d": {"electrons_per_atom": 9.9, "centre_eV": -7.56, "lower_mark_eV": -7.6, "upper_mark_eV": -7.5}, "Al 3p": {"electrons_per_atom": 2.4, "centre_eV": -2.18, "lower_mark_eV": -5.1, "upper_mark_eV": -0.7}}, "states_at_the_fermi_level_per_eV_per_atom": 0.5, "mean_states_per_eV_per_atom_in_ranges_from_the_fermi_level": {"−1.5 to 0 eV": 0.61, "−0.3 to 0 eV": 0.53, "0 to 0.3 eV": 0.48, "0 to 1.5 eV": 0.67}, "shares_at_the_fermi_level_percent": {"Y 4d": 70, "Al 3p": 16, "Zn 3d": 1, "the rest": 13}, "states_at_the_fermi_level_per_eV_per_atom_of_its_element": {"Y 4d": 0.77, "Zn 3d": 0.019, "Al 3p": 0.22}}, "ground_state": {"method": "r²SCAN", "program": "our DFT code", "energy_above_hull_meV_per_atom": 50, "magnetic_order": "none"}, "notes_on_the_results": {"notes": ["Within 1.5 eV of the Fermi level the density of states, per eV and atom and averaged over about 0.1 eV, is highest (1.03) at +1.30 eV. Within 1.5 eV of the Fermi level it is lowest (0.45) at +0.25 eV."]}, "run_times": {"this_property": ["Our DFT code, r²SCAN single point with density of states (24 atoms, 90 k-points, 648-point k-mesh for the density of states): 69 s on 16 vCPUs (AMD EPYC)."]}}